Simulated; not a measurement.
{"formula": "Hf2RuGa2", "space_group": "P4/mbm", "property": "plasma frequency and Fermi velocity", "method": {"name": "r²SCAN", "program": "The DFT code and BoltzTraP2 26.3.1", "known_error": "In our tests on 28 metals, its plasma frequencies missed the measured ones by 13% in the median and were mostly too high, most of all in the magnets Fe and FeSn, at 1.7 and 2.6 times the measured."}, "notes": ["BoltzTraP2 interpolated the bands from 130 irreducible k-points. The sums over the Fermi surface are at 300 K, without spin–orbit coupling. The plasma frequency is Drude's, unscreened. All electrons are taken to have one mean free path λ, which isn't calculated. Correlations that make electrons heavier are left out.", "These are the figures of the magnetic order that is given, and can change much with that order.", "The remaining notes are on the crystal's structure and ground state.", "The magnetic orders were compared without spin–orbit coupling, which is strong on Ru, and can change which is lowest."], "caution": "The crystal's structure or ground state is in some doubt; see the notes after the results.", "values": {"plasma_frequency_eV": 2.49, "rms_fermi_velocity_1e5_m_per_s": 3.36, "resistivity_times_mean_free_path_1e-16_ohm_m2": 30.5, "lowest_plasma_frequency_eV": 1.74, "highest_plasma_frequency_eV": 3.53, "resistivity_times_mean_free_path_along_best_axis_1e-16_ohm_m2": 17.3, "resistivity_times_mean_free_path_along_worst_axis_1e-16_ohm_m2": 49.6, "spin_polarisation_of_current_percent": 47}, "structure": {"cell": {"a": 6.69, "c": 3.792}, "sites": [["Hf", "4g", 0.1735, 0.6735, 0], ["Ru", "2b", 0, 0, 0.5], ["Ga", "4h", 0.3692, 0.8692, 0.5]], "relaxed_in": "r²SCAN", "starting_structure": "a calculated one from the Alexandria database"}, "ground_state": {"method": "r²SCAN", "program": "dft", "energy_above_hull_meV_per_atom": 45, "magnetic_order": "ferromagnetic", "kind_of_order_is_decided_in_this_method": false}, "notes_on_the_results": {"notes": ["The plasma frequency is 1.74 eV in the ab plane and 3.53 along c, with a root mean square of 2.49.", "The resistivity times λ is 49.6 × 10⁻¹⁶ Ω m² in the ab plane and 17.3 along c, with a harmonic mean of 30.5.", "The mean plasma frequency is 2.13 eV for the majority spin and 1.29 eV for the minority spin, which add in squares. In these sums the two spins have 0.19 and 0.17 states per eV and atom, with root-mean-square velocities of 3.96 and 2.53 × 10⁵ m/s. With one relaxation time, the current's spin polarisation is 47%, in favour of the majority spin.", "The remaining notes are on the crystal's structure and ground state.", "The magnetic order is undecided, since the lowest states are too close to rank with confidence. DFT often gives a metal weak moments that the real one lacks, so this one's may not be real."]}, "run_times": {"this_property": ["r²SCAN single point with band energies, 3 runs (10 atoms, 504 k-points, spin-polarised): from 16 s (bands at 54 k-points) to 57 s (bands at 130 k-points) on 16 vCPUs, summing to 1.7 min.", "BoltzTraP2, band interpolation and Boltzmann transport, 2 runs (10 atoms, 14 bands): 3 s (54 irreducible k-points) and 3 s (130 irreducible k-points) on 4 vCPUs (AMD EPYC).", "Together these used 28 vCPU-minutes."]}}